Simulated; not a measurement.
{"material": "amorphous SiO₂/largely crystalline HfO₂ with an oxide layer of 75% Mg and 25% V", "family": "dipole layers between amorphous silica and largely crystalline hafnia", "design": {"dopant": "V", "codopant": "Mg", "share": 75}, "added_cations_1e14_per_cm2": {"Mg": 5.44, "V": 1.81}, "method": "Learned potentials made this structure. NEP89 quenched the two films, and PET-MAD relaxed them, and then, with every mass set to 25 u, melted the middle of the stack at 5000 K, held it at 3200 K for 4.5 ps, cooled it to 1400 K in 9 ps and then to 100 K, and relaxed it. r²SCAN at 500 eV (PAW, Γ point, dipole correction) then relaxed it for up to 12 steps, towards 0.12 eV/Å. Atoms tagged 0 stayed where the potentials put them, and those tagged 2 moved as one body. The undoped stacks' and crystalline oxides' values were calculated beforehand in the DFT code, with the same PAW files. A threshold shift is the vacuum step of a blank, which is the same stack with a layer of HfO₂, less this stack's.", "check_against_measurements": "This method missed its check: for six elements, differences between mean shifts were 0.32 V off, where 0.25 was allowed and predicting no change gives 0.44. That supports a large change's direction, and not its size. The other quantities are unchecked. No measured shift was compared for V.", "limits": "There is no silicon channel, gate metal or fixed charge, and the layer was put at the interface by hand. The potentials have no explicit long-range electrostatics. PET-MAD's energies favour large dipoles more than r²SCAN's do, so it probably exaggerates differences between layers. The slab's free faces can set its gap. The melt's height is fixed by an assumed volume for each oxide, which the added thickness mostly repeats.", "note": "This is one small glass. Its step scatters from glass to glass by 0.6 to 1.2 V, depending on the layer, so only the mean of many is a prediction. A state's shares are as the DFT code divides it among the atoms, and another division would give other shares.", "zero_of_the_shifts": "The blank only adds HfO₂ to HfO₂, which should shift nothing, yet its vacuum step lies 0.26 ± 0.05 V from that of the stack with no layer, for an unknown cause. So the zero of these shifts is unsure by about that much, and those from the blank were mostly more negative than the measured ones.", "threshold_shift_of_all_cells_V": {"mean": -0.298, "standard_error": 0.081, "cells": 127, "mean_from_the_stack_with_no_layer": -0.029}, "r2SCAN": {"vacuum_step_hafnia_less_silica_eV": -2.484, "slab_gap_eV": 1.73, "highest_filled_state_shares": {"O": 0.95, "Si": 0.04, "Hf": 0.0, "Mg": 0.01, "V": 0.0}, "lowest_empty_state_shares": {"O": 0.29, "Si": 0.0, "Hf": 0.03, "Mg": 0.0, "V": 0.67}, "threshold_shift_V": 0.964, "largest_force_left_eV_per_angstrom": 0.077, "dopants": {"Mg": {"effective_coordination_number": 4.48, "oxygen_bond_angstrom": 2.026, "share_of_its_oxygens_on_Si": 0.55, "share_of_its_oxygens_on_Hf": 0.41}, "V": {"effective_coordination_number": 3.76, "oxygen_bond_angstrom": 1.728, "share_of_its_oxygens_on_Si": 0.25, "share_of_its_oxygens_on_Hf": 0.5}}, "Si_O_Si_bridges": 40, "oxygens_on_one_Si": 16, "O_O_bonds": 0}, "structure_from_the_learned_potentials": {"cell_angstrom": [10.5, 10.5, 29.0], "elements": "O Si O Si O O O Si O O Si Si O O Si Si O Si O Si O O O O O O Si O O Si Si O Si O O O O O O O O O Si O Si Si Si Si O O O O O O O O Si Si O O O O Si Si O O Si O O O O Si O O Hf O Hf O O O O O O O Hf Hf O Hf O O O O O O O O O O O Hf O Hf O O O Hf Hf O Hf O Hf O O O O Hf O O O O O Hf Hf Hf O Hf O Hf O O O O O Hf Hf O Hf Hf Hf O Hf O Hf O O O O Mg O O Mg Mg O Mg O O O Mg O Mg V O V", "tags": "1001101011100111000101100011100111001000000110010111100010001011001111101211211111111112221221112222222121112221222121212221111122212112222111221111111111111111111", "positions_angstrom": [[4.802, 3.656, 11.526], [8.084, 5.656, 6.806], [2.458, 1.23, 8.002], [0.135, 1.094, 12.378], [4.181, 6.17, 10.127], [4.621, 7.228, 5.711], [2.538, 2.987, 10.074], [8.967, 0.831, 7.39], [2.323, 7.906, 13.963], [5.27, 1.188, 12.24], [3.189, 3.542, 11.459], [7.81, 8.662, 7.007], [7.625, 8.585, 8.64], [4.225, 6.932, 12.554], [3.204, 6.403, 11.401], [6.629, 9.248, 9.746], [8.011, 5.58, 8.434], [2.859, 3.557, 5.973], [8.404, 7.239, 6.479], [8.51, 6.188, 13.795], [5.014, 1.647, 7.448], [7.478, 8.85, 12.8], [10.091, 2.626, 12.259], [6.356, 9.006, 6.375], [0.539, 3.223, 8.17], [4.599, 8.04, 8.174], [5.93, 2.461, 11.462], [9.268, 4.408, 10.536], [5.738, 8.436, 10.78], [5.016, 5.669, 6.125], [3.93, 6.607, 8.6], [9.071, 4.716, 13.268], [1.233, 7.393, 9.436], [2.57, 4.979, 11.836], [9.648, 1.973, 6.441], [4.716, 5.544, 7.702], [0.689, 0.629, 10.9], [10.43, 6.488, 9.158], [6.643, 5.344, 6.041], [5.637, 10.237, 8.964], [2.336, 6.854, 8.358], [2.965, 3.714, 7.584], [6.07, 1.26, 8.595], [7.396, 3.028, 11.981], [3.936, 7.856, 13.91], [10.417, 3.417, 6.651], [4.815, 8.59, 6.645], [8.5, 9.648, 11.884], [9.85, 0.458, 8.684], [9.606, 9.088, 10.833], [7.45, 10.317, 10.755], [3.12, 1.292, 15.102], [1.936, 7.289, 10.929], [3.967, 4.629, 5.378], [7.546, 1.38, 7.948], [0.984, 8.976, 9.25], [6.512, 3.229, 16.373], [3.644, 0.997, 6.86], [3.87, 9.921, 6.43], [9.304, 4.615, 6.421], [8.2, 3.152, 16.369], [1.226, 3.705, 5.669], [8.956, 5.857, 9.767], [8.908, 3.688, 11.941], [8.76, 9.914, 6.602], [3.258, 1.998, 5.613], [0.001, 10.068, 9.873], [4.396, 9.359, 13.509], [6.041, 2.222, 9.865], [6.932, 6.348, 13.616], [9.294, 0.249, 12.769], [2.073, 2.758, 8.536], [1.295, 0.846, 13.461], [3.156, 9.023, 21.8], [9.949, 4.546, 15.789], [6.814, 9.756, 18.957], [1.404, 7.909, 22.086], [1.443, 2.454, 19.911], [0.761, 8.944, 16.321], [1.858, 10.38, 19.185], [8.259, 5.098, 19.484], [2.88, 5.154, 17.672], [4.89, 2.332, 20.067], [2.756, 2.558, 12.678], [3.143, 1.315, 19.528], [3.19, 6.317, 19.415], [8.324, 7.656, 19.964], [10.154, 10.496, 23.189], [8.403, 4.093, 23.615], [4.902, 4.093, 23.622], [3.08, 2.28, 17.726], [8.406, 1.287, 23.564], [1.406, 9.347, 23.613], [4.958, 7.756, 19.93], [6.248, 2.243, 17.712], [1.419, 5.065, 19.728], [10.153, 9.023, 21.8], [8.402, 9.345, 23.615], [4.903, 6.536, 23.565], [3.155, 5.243, 23.191], [10.151, 1.246, 21.604], [3.156, 10.492, 23.192], [1.401, 6.537, 23.558], [10.342, 4.584, 17.721], [1.4, 1.289, 23.561], [1.167, 8.75, 18.256], [1.6, 3.733, 18.235], [5.037, 9.816, 16.337], [6.654, 10.494, 23.191], [3.156, 3.773, 21.8], [8.402, 2.658, 22.089], [4.607, 0.24, 18.628], [6.65, 3.774, 21.801], [3.156, 1.246, 21.609], [4.904, 9.344, 23.618], [8.45, 8.742, 18.287], [6.648, 6.497, 21.609], [9.937, 9.76, 18.945], [6.651, 9.025, 21.799], [1.352, 7.569, 19.933], [10.153, 6.495, 21.605], [8.402, 7.908, 22.089], [6.652, 5.242, 23.193], [10.042, 6.018, 19.486], [4.906, 5.235, 19.465], [5.06, 8.776, 18.043], [4.569, 7.026, 15.183], [4.542, 1.184, 16.534], [1.406, 4.095, 23.615], [3.155, 6.496, 21.607], [4.907, 1.287, 23.567], [5.895, 4.709, 16.364], [8.405, 6.534, 23.559], [6.591, 6.192, 19.527], [0.636, 7.694, 14.829], [10.155, 3.771, 21.8], [4.904, 7.906, 22.09], [1.405, 2.657, 22.087], [10.155, 5.243, 23.188], [9.611, 7.349, 13.59], [6.4, 1.158, 19.463], [8.507, 5.928, 15.468], [4.903, 2.656, 22.092], [6.652, 1.248, 21.607], [6.631, 7.4, 17.668], [3.18, 7.929, 18.032], [5.738, 2.27, 15.338], [3.909, 5.306, 16.018], [3.048, 3.908, 14.924], [0.633, 3.009, 15.144], [6.494, 6.464, 15.61], [0.078, 0.919, 19.662], [10.436, 1.909, 17.699], [3.416, 0.572, 13.163], [8.395, 0.302, 17.028], [8.145, 6.661, 10.865], [8.377, 1.81, 19.336], [6.579, 7.096, 11.861], [0.834, 5.862, 15.436], [5.858, 9.827, 12.294], [8.785, 1.801, 17.57], [9.973, 7.33, 17.978], [2.166, 2.608, 14.422]]}, "structure_after_r2SCAN": {"cell_angstrom": [10.5, 10.5, 29.0], "elements": "O Si O Si O O O Si O O Si Si O O Si Si O Si O Si O O O O O O Si O O Si Si O Si O O O O O O O O O Si O Si Si Si Si O O O O O O O O Si Si O O O O Si Si O O Si O O O O Si O O Hf O Hf O O O O O O O Hf Hf O Hf O O O O O O O O O O O Hf O Hf O O O Hf Hf O Hf O Hf O O O O Hf O O O O O Hf Hf Hf O Hf O Hf O O O O O Hf Hf O Hf Hf Hf O Hf O Hf O O O O Mg O O Mg Mg O Mg O O O Mg O Mg V O V", "tags": "1001101011100111000101100011100111001000000110010111100010001011001111101211211111111112221221112222222121112221222121212221111122212112222111221111111111111111111", "positions_angstrom": [[4.783, 3.651, 11.548], [8.084, 5.656, 6.806], [2.458, 1.23, 8.002], [0.079, 1.053, 12.371], [4.171, 6.142, 10.123], [4.621, 7.228, 5.711], [2.537, 2.99, 10.066], [8.967, 0.831, 7.39], [2.294, 7.866, 13.922], [5.239, 1.165, 12.202], [3.172, 3.534, 11.453], [7.81, 8.662, 7.007], [7.625, 8.585, 8.64], [4.213, 6.91, 12.528], [3.184, 6.379, 11.386], [6.62, 9.242, 9.732], [8.011, 5.58, 8.434], [2.859, 3.557, 5.973], [8.404, 7.239, 6.479], [8.456, 6.178, 13.673], [5.014, 1.647, 7.448], [7.439, 8.793, 12.782], [10.041, 2.582, 12.25], [6.356, 9.006, 6.375], [0.539, 3.223, 8.17], [4.599, 8.04, 8.174], [5.898, 2.449, 11.45], [9.267, 4.379, 10.519], [5.713, 8.422, 10.745], [5.016, 5.669, 6.125], [3.93, 6.607, 8.6], [9.038, 4.669, 13.254], [1.232, 7.393, 9.429], [2.547, 4.967, 11.846], [9.648, 1.973, 6.441], [4.716, 5.544, 7.702], [0.658, 0.596, 10.907], [10.43, 6.488, 9.158], [6.643, 5.344, 6.041], [5.637, 10.237, 8.964], [2.336, 6.854, 8.358], [2.965, 3.714, 7.584], [6.07, 1.26, 8.595], [7.368, 3.009, 11.96], [3.903, 7.842, 13.866], [10.417, 3.417, 6.651], [4.815, 8.59, 6.645], [8.474, 9.592, 11.876], [9.85, 0.458, 8.684], [9.579, 9.06, 10.812], [7.431, 10.294, 10.764], [3.079, 1.223, 15.012], [1.93, 7.286, 10.924], [3.967, 4.629, 5.378], [7.546, 1.38, 7.948], [0.984, 8.976, 9.25], [6.437, 3.185, 16.245], [3.644, 0.997, 6.86], [3.87, 9.921, 6.43], [9.304, 4.615, 6.421], [8.117, 3.109, 16.238], [1.226, 3.705, 5.669], [8.962, 5.84, 9.761], [8.879, 3.653, 11.909], [8.76, 9.914, 6.602], [3.258, 1.998, 5.613], [-0.022, 10.049, 9.864], [4.345, 9.34, 13.451], [6.013, 2.23, 9.856], [6.872, 6.271, 13.509], [9.261, 0.187, 12.775], [2.073, 2.758, 8.536], [1.238, 0.827, 13.453], [3.041, 8.912, 21.64], [9.864, 4.525, 15.624], [6.715, 9.676, 18.812], [1.289, 7.798, 21.925], [1.334, 2.385, 19.759], [0.626, 8.892, 16.196], [1.746, 10.308, 19.035], [8.141, 5.016, 19.323], [2.779, 5.092, 17.524], [4.784, 2.235, 19.916], [2.702, 2.507, 12.618], [3.029, 1.246, 19.361], [3.082, 6.239, 19.247], [8.214, 7.57, 19.81], [10.04, 10.384, 23.028], [8.288, 3.982, 23.454], [4.787, 3.982, 23.462], [2.988, 2.221, 17.587], [8.291, 1.176, 23.403], [1.291, 9.236, 23.452], [4.85, 7.679, 19.773], [6.155, 2.189, 17.575], [1.323, 4.98, 19.575], [10.038, 8.912, 21.639], [8.288, 9.234, 23.454], [4.788, 6.425, 23.404], [3.04, 5.132, 23.03], [10.036, 1.135, 21.443], [3.041, 10.381, 23.031], [1.286, 6.426, 23.397], [10.231, 4.523, 17.577], [1.285, 1.178, 23.4], [1.056, 8.68, 18.119], [1.488, 3.665, 18.069], [5.021, 9.782, 16.202], [6.539, 10.382, 23.03], [3.042, 3.662, 21.639], [8.287, 2.546, 21.928], [4.501, 0.152, 18.491], [6.535, 3.663, 21.641], [3.041, 1.135, 21.448], [4.79, 9.233, 23.457], [8.353, 8.657, 18.133], [6.534, 6.386, 21.448], [9.821, 9.678, 18.817], [6.536, 8.914, 21.638], [1.234, 7.479, 19.782], [10.039, 6.384, 21.444], [8.288, 7.797, 21.928], [6.538, 5.131, 23.032], [9.934, 5.922, 19.317], [4.8, 5.169, 19.314], [4.962, 8.706, 17.87], [4.535, 7.022, 15.144], [4.491, 1.138, 16.418], [1.292, 3.984, 23.454], [3.04, 6.385, 21.446], [4.792, 1.176, 23.406], [5.835, 4.67, 16.273], [8.29, 6.423, 23.398], [6.486, 6.12, 19.356], [0.573, 7.642, 14.709], [10.04, 3.66, 21.639], [4.789, 7.795, 21.929], [1.291, 2.546, 21.927], [10.04, 5.132, 23.027], [9.578, 7.312, 13.439], [6.302, 1.074, 19.311], [8.468, 5.978, 15.362], [4.788, 2.545, 21.931], [6.538, 1.137, 21.446], [6.546, 7.332, 17.52], [3.072, 7.871, 17.88], [5.66, 2.243, 15.2], [3.854, 5.258, 15.896], [3.018, 3.842, 14.82], [0.6, 2.97, 15.139], [6.453, 6.409, 15.505], [-0.028, 0.847, 19.493], [10.346, 1.827, 17.589], [3.357, 0.535, 13.062], [8.284, 0.269, 16.904], [8.14, 6.609, 10.882], [8.266, 1.764, 19.212], [6.498, 7.024, 11.771], [0.78, 5.818, 15.331], [5.837, 9.808, 12.273], [8.692, 1.76, 17.443], [9.87, 7.254, 17.831], [2.106, 2.542, 14.363]]}, "run_times": ["melt and quench of 2 cells with the learned potential PET-MAD, 64 runs (163 atoms): 3,228 to 6,364 s each on 4 vCPUs (AMD EPYC, Intel Xeon).", "r²SCAN relaxation, 128 runs (163 atoms): 107 to 753 s each on 16 vCPUs (AMD EPYC, Intel Xeon).", "HSE06 single point, 4 runs (163 atoms): 547 to 902 s each on 16 vCPUs (AMD EPYC, Intel Xeon)."]}